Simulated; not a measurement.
{"material": "amorphous SiO₂/largely crystalline HfO₂ with an oxide layer of 75% Zr and 25% Pr", "family": "dipole layers between amorphous silica and largely crystalline hafnia", "design": {"dopant": "Pr", "codopant": "Zr", "share": 75}, "added_cations_1e14_per_cm2": {"Pr": 1.81, "Zr": 5.44}, "method": "Learned potentials made this structure. NEP89 quenched the two films, and PET-MAD relaxed them, and then, with every mass set to 25 u, melted the middle of the stack at 5000 K, held it at 3200 K for 4.5 ps, cooled it to 1400 K in 9 ps and then to 100 K, and relaxed it. r²SCAN in our DFT code at 500 eV (PAW, Γ point, dipole correction) then relaxed it for up to 12 steps, towards 0.12 eV/Å. Atoms tagged 0 stayed where the potentials put them, and those tagged 2 moved as one body. The undoped stacks' and crystalline oxides' values were calculated beforehand in our DFT code, with the same PAW files. A threshold shift is the vacuum step of a blank, which is the same stack with a layer of HfO₂, less this stack's. The learned potential is poor for open 4f shells, so it melted La in place of Pr, and only the DFT relaxation tells the two apart. There Pr is trivalent, with its 4f electrons held in the core, so their levels are left out of the gap.", "check_against_measurements": "This method missed its check: for six elements, differences between mean shifts were 0.32 V off, where 0.25 was allowed and predicting no change gives 0.44. That supports a large change's direction, and not its size. The other quantities are unchecked. No measured shift was compared for Pr. No measured shift was compared for Zr.", "limits": "There is no silicon channel, gate metal or fixed charge, and the layer was put at the interface by hand. The potentials have no explicit long-range electrostatics. PET-MAD's energies favour large dipoles more than r²SCAN's do, so it probably exaggerates differences between layers. The slab's free faces can set its gap. The melt's height is fixed by an assumed volume for each oxide, which the added thickness mostly repeats.", "note": "This is one small glass. Its step scatters from glass to glass by 0.6 to 1.2 V, depending on the layer, so only the mean of many is a prediction. A state's shares are as our DFT code divides it among the atoms, and another division would give other shares.", "caution": "Some of these results are doubtful; see the notes after them.", "zero_of_the_shifts": "The blank only adds HfO₂ to HfO₂, which should shift nothing, yet its vacuum step lies 0.26 ± 0.05 V from that of the stack with no layer, for an unknown cause. So the zero of these shifts is unsure by about that much, and those from the blank were mostly more negative than the measured ones.", "threshold_shift_of_all_cells_V": {"mean": -0.261, "standard_error": 0.068, "cells": 128, "mean_from_the_stack_with_no_layer": 0.004}, "r2SCAN": {"vacuum_step_hafnia_less_silica_eV": 0.114, "slab_gap_eV": 3.866, "highest_filled_state_shares": {"O": 0.96, "Si": 0.0, "Hf": 0.04, "Zr": 0.0, "Pr": 0.0}, "lowest_empty_state_shares": {"O": 0.65, "Si": 0.33, "Hf": 0.0, "Zr": 0.0, "Pr": 0.01}, "threshold_shift_V": -1.758, "largest_force_left_eV_per_angstrom": 0.119, "dopants": {"Pr": {"effective_coordination_number": 4.11, "oxygen_bond_angstrom": 2.364, "share_of_its_oxygens_on_Si": 0.4, "share_of_its_oxygens_on_Hf": 0.6}, "Zr": {"effective_coordination_number": 5.58, "oxygen_bond_angstrom": 2.097, "share_of_its_oxygens_on_Si": 0.27, "share_of_its_oxygens_on_Hf": 0.62}}, "Si_O_Si_bridges": 43, "oxygens_on_one_Si": 9, "O_O_bonds": 0}, "structure_from_the_learned_potentials": {"cell_angstrom": [10.5, 10.5, 29.0], "elements": "O Si Si O O Si Si O O Si O O Si O O O O O Si O O O O O O O O O Si O O Si O O O Si Si O O O Si O O O Si O O Si O O Si Si Si O Si O O O O Si O O Si Si Si O Si Si O O O O O O Hf O Hf Hf O O O O Hf Hf O Hf O O O O O O Hf Hf O O Hf Hf O O Hf O O Hf Hf O O O O Hf Hf O O Hf O O Hf O O O O O Hf O O Hf O Hf O Hf O O O O Hf O O O Hf O O O O Hf O O O Zr O O O O Zr O O O Pr O Zr O Zr O Zr Zr O Pr O", "tags": "01110100000101101000111101010101000000001111011110100011100101011101100111221122212122111222121122112212222111121121112212121211122222121122112111111111111111111111111", "positions_angstrom": [[0.079, 10.281, 7.543], [7.396, 1.684, 13.233], [6.994, 5.708, 10.879], [1.26, 3.625, 9.686], [1.404, 2.57, 7.339], [6.549, 3.209, 9.037], [5.028, 10.358, 6.907], [2.867, 2.865, 5.229], [10.083, 4.404, 7.562], [9.795, 4.608, 5.951], [2.537, 8.238, 8.311], [7.535, 2.157, 9.766], [1.362, 2.436, 5.717], [9.194, 8.872, 11.681], [4.639, 0.366, 10.938], [9.0, 10.304, 5.384], [7.854, 6.972, 10.304], [5.268, 10.115, 8.486], [1.043, 3.939, 8.139], [8.203, 4.44, 5.6], [8.833, 9.116, 9.095], [5.498, 6.353, 11.361], [9.433, 3.588, 10.662], [0.78, 8.174, 10.363], [4.459, 1.349, 6.603], [1.224, 10.054, 12.27], [0.972, 0.906, 5.327], [4.357, 8.367, 10.254], [0.024, 10.211, 5.905], [0.662, 5.444, 11.436], [4.045, 9.175, 6.374], [4.92, 2.014, 11.243], [6.815, 3.069, 7.383], [0.403, 8.743, 5.384], [2.076, 5.134, 7.744], [9.358, 0.05, 8.595], [3.682, 5.298, 7.966], [0.218, 3.483, 5.19], [10.279, 6.094, 5.501], [7.656, 1.917, 5.264], [4.108, 6.81, 10.673], [7.404, 7.793, 13.551], [7.362, 5.176, 12.318], [3.748, 2.44, 12.229], [0.621, 7.326, 6.124], [3.867, 5.687, 9.526], [6.783, 9.381, 10.612], [5.305, 9.667, 10.035], [8.776, 1.582, 12.216], [2.228, 7.192, 5.913], [0.047, 8.944, 12.585], [4.264, 2.882, 6.075], [7.805, 0.562, 6.129], [8.265, 0.832, 7.674], [8.861, 2.088, 10.644], [5.136, 2.722, 9.765], [6.807, 4.724, 9.576], [6.435, 10.212, 6.125], [4.238, 3.925, 7.332], [1.584, 6.251, 12.498], [4.31, 6.599, 7.212], [2.914, 6.814, 11.738], [3.308, 7.849, 6.922], [0.472, 3.889, 11.086], [1.066, 8.04, 8.887], [9.788, 0.993, 9.845], [7.058, 3.302, 5.812], [8.184, 8.538, 10.487], [0.71, 7.518, 13.083], [5.545, 3.432, 5.195], [0.199, 7.421, 7.709], [6.274, 1.998, 12.122], [1.455, 7.258, 19.93], [4.565, 7.627, 14.14], [4.226, 3.772, 22.284], [0.344, 3.774, 23.758], [5.377, 9.131, 19.465], [0.849, 9.123, 19.755], [5.641, 5.526, 21.801], [3.112, 5.521, 21.996], [2.786, 0.27, 23.806], [4.399, 9.538, 17.772], [6.89, 2.021, 23.384], [4.907, 0.754, 16.704], [8.363, 5.522, 21.996], [6.89, 9.02, 23.384], [2.33, 7.591, 16.229], [4.466, 0.25, 20.28], [6.489, 8.693, 16.101], [8.035, 7.27, 23.808], [5.595, 3.774, 23.756], [5.639, 2.024, 21.799], [1.152, 5.329, 19.631], [1.641, 9.019, 23.386], [7.479, 2.848, 14.339], [1.602, 0.379, 19.279], [1.64, 5.52, 23.387], [4.227, 7.272, 22.285], [1.96, 5.275, 13.711], [6.566, 1.798, 16.52], [1.64, 2.021, 23.384], [0.345, 0.274, 23.757], [5.095, 4.312, 17.475], [9.478, 3.772, 22.284], [9.477, 7.273, 22.284], [0.344, 7.276, 23.76], [0.39, 2.025, 21.801], [7.249, 8.451, 18.81], [9.607, 0.219, 20.174], [5.064, 5.61, 19.205], [8.517, 4.166, 18.68], [3.113, 9.02, 21.996], [10.348, 5.454, 18.164], [0.396, 1.912, 19.624], [8.036, 0.27, 23.807], [6.606, 0.389, 18.943], [7.241, 7.072, 17.144], [9.908, 3.831, 20.205], [2.785, 7.268, 23.809], [3.112, 2.023, 21.995], [8.108, 3.926, 16.729], [8.362, 9.022, 21.996], [0.394, 1.249, 13.382], [2.786, 3.771, 23.81], [4.113, 1.837, 18.175], [9.476, 0.272, 22.283], [1.723, 3.288, 19.053], [5.515, 2.015, 19.715], [6.647, 5.806, 15.541], [4.226, 0.272, 22.283], [5.594, 0.276, 23.757], [0.391, 5.526, 21.802], [8.362, 2.023, 21.994], [5.594, 7.275, 23.76], [8.466, 10.054, 18.546], [0.391, 9.025, 21.8], [9.53, 2.108, 18.12], [9.964, 8.704, 18.518], [6.891, 5.52, 23.386], [5.641, 9.025, 21.801], [4.564, 7.349, 20.152], [4.502, 3.799, 20.14], [8.036, 3.77, 23.809], [3.175, 3.599, 17.617], [2.978, 5.404, 18.609], [7.264, 0.286, 13.989], [4.227, 2.497, 15.661], [8.639, 1.988, 16.219], [8.647, 10.457, 16.608], [2.21, 1.42, 14.1], [5.172, 6.971, 17.579], [2.128, 4.053, 15.987], [3.057, 3.446, 14.176], [8.919, 7.498, 16.052], [4.841, 4.479, 14.146], [7.168, 3.055, 19.503], [3.452, 10.159, 13.163], [0.866, 2.868, 12.249], [6.06, 3.776, 15.73], [9.978, 9.738, 13.926], [4.228, 8.115, 16.121], [4.075, 10.106, 15.266], [8.09, 9.075, 14.874], [6.087, 6.342, 13.669], [7.177, 5.718, 18.767], [0.669, 6.264, 16.026], [10.089, 2.056, 14.92]]}, "structure_after_r2SCAN": {"cell_angstrom": [10.5, 10.5, 29.0], "elements": "O Si Si O O Si Si O O Si O O Si O O O O O Si O O O O O O O O O Si O O Si O O O Si Si O O O Si O O O Si O O Si O O Si Si Si O Si O O O O Si O O Si Si Si O Si Si O O O O O O Hf O Hf Hf O O O O Hf Hf O Hf O O O O O O Hf Hf O O Hf Hf O O Hf O O Hf Hf O O O O Hf Hf O O Hf O O Hf O O O O O Hf O O Hf O Hf O Hf O O O O Hf O O O Hf O O O O Hf O O O Zr O O O O Zr O O O Pr O Zr O Zr O Zr Zr O Pr O", "tags": "01110100000101101000111101010101000000001111011110100011100101011101100111221122212122111222121122112212222111121121112212121211122222121122112111111111111111111111111", "positions_angstrom": [[0.079, 10.281, 7.543], [7.417, 1.6, 13.146], [7.04, 5.67, 10.827], [1.286, 3.615, 9.675], [1.404, 2.57, 7.339], [6.55, 3.198, 9.024], [5.028, 10.358, 6.907], [2.867, 2.865, 5.229], [10.083, 4.404, 7.562], [9.795, 4.608, 5.951], [2.537, 8.238, 8.311], [7.554, 2.161, 9.74], [1.362, 2.436, 5.717], [9.232, 8.872, 11.63], [4.668, 0.304, 10.907], [9.0, 10.304, 5.384], [7.91, 6.932, 10.26], [5.268, 10.115, 8.486], [1.043, 3.939, 8.139], [8.203, 4.44, 5.6], [8.841, 9.11, 9.075], [5.552, 6.313, 11.316], [9.454, 3.601, 10.611], [0.801, 8.117, 10.372], [4.459, 1.349, 6.603], [1.258, 10.056, 12.17], [0.972, 0.906, 5.327], [4.388, 8.306, 10.2], [0.024, 10.211, 5.905], [0.679, 5.446, 11.401], [4.045, 9.175, 6.374], [4.94, 1.951, 11.191], [6.815, 3.069, 7.383], [0.403, 8.743, 5.384], [2.076, 5.134, 7.744], [9.358, 0.05, 8.595], [3.682, 5.298, 7.966], [0.218, 3.483, 5.19], [10.279, 6.094, 5.501], [7.656, 1.917, 5.264], [4.15, 6.766, 10.669], [7.426, 7.686, 13.378], [7.409, 5.046, 12.219], [3.748, 2.307, 12.181], [0.621, 7.326, 6.124], [3.88, 5.648, 9.522], [6.8, 9.324, 10.581], [5.326, 9.608, 10.012], [8.809, 1.561, 12.154], [2.228, 7.192, 5.913], [0.104, 8.937, 12.511], [4.264, 2.882, 6.075], [7.805, 0.562, 6.129], [8.265, 0.832, 7.674], [8.89, 2.101, 10.603], [5.137, 2.686, 9.728], [6.802, 4.724, 9.501], [6.435, 10.212, 6.125], [4.238, 3.925, 7.332], [1.606, 6.241, 12.472], [4.31, 6.599, 7.212], [2.95, 6.77, 11.714], [3.308, 7.849, 6.922], [0.486, 3.891, 11.067], [1.08, 7.996, 8.897], [9.82, 1.008, 9.811], [7.058, 3.302, 5.812], [8.21, 8.499, 10.466], [0.746, 7.516, 13.036], [5.545, 3.432, 5.195], [0.199, 7.421, 7.709], [6.295, 1.958, 12.047], [1.415, 7.091, 19.752], [4.602, 7.373, 14.096], [4.329, 3.587, 22.154], [0.447, 3.589, 23.628], [5.455, 8.952, 19.321], [0.857, 8.98, 19.585], [5.744, 5.342, 21.671], [3.214, 5.336, 21.866], [2.888, 0.085, 23.677], [4.445, 9.384, 17.652], [6.992, 1.836, 23.254], [4.927, 0.6, 16.617], [8.466, 5.337, 21.866], [6.993, 8.835, 23.254], [2.359, 7.504, 16.165], [4.568, 0.062, 20.148], [6.533, 8.529, 15.944], [8.138, 7.085, 23.678], [5.698, 3.59, 23.626], [5.741, 1.839, 21.669], [1.184, 5.155, 19.508], [1.744, 8.834, 23.256], [7.517, 2.75, 14.252], [1.666, 0.22, 19.157], [1.743, 5.335, 23.257], [4.33, 7.087, 22.155], [1.941, 5.257, 13.685], [6.562, 1.662, 16.36], [1.743, 1.836, 23.254], [0.447, 0.089, 23.628], [5.144, 4.174, 17.379], [9.58, 3.586, 22.154], [9.579, 7.088, 22.154], [0.446, 7.091, 23.63], [0.492, 1.84, 21.671], [7.332, 8.342, 18.651], [9.685, 0.018, 20.049], [5.121, 5.448, 19.101], [8.539, 4.028, 18.587], [3.216, 8.836, 21.866], [10.381, 5.281, 18.027], [0.442, 1.734, 19.501], [8.139, 0.085, 23.677], [6.619, 0.26, 18.695], [7.286, 6.947, 17.028], [9.97, 3.655, 20.067], [2.888, 7.083, 23.679], [3.215, 1.838, 21.865], [8.113, 3.746, 16.663], [8.465, 8.837, 21.866], [0.373, 1.224, 13.327], [2.889, 3.586, 23.68], [4.147, 1.693, 18.077], [9.579, 0.087, 22.153], [1.732, 3.108, 18.871], [5.568, 1.845, 19.599], [6.718, 5.626, 15.454], [4.328, 0.087, 22.153], [5.696, 0.091, 23.627], [0.494, 5.341, 21.672], [8.465, 1.838, 21.864], [5.696, 7.09, 23.63], [8.529, 9.975, 18.379], [0.493, 8.84, 21.67], [9.51, 1.82, 18.03], [10.018, 8.626, 18.275], [6.994, 5.335, 23.256], [5.744, 8.84, 21.671], [4.642, 7.188, 20.031], [4.56, 3.619, 20.01], [8.139, 3.585, 23.679], [3.225, 3.449, 17.525], [3.036, 5.234, 18.545], [7.284, 0.169, 13.824], [4.208, 2.387, 15.586], [8.635, 1.841, 16.119], [8.633, 10.307, 16.425], [2.179, 1.414, 14.061], [5.231, 6.844, 17.481], [2.151, 4.002, 15.919], [3.05, 3.416, 14.158], [8.958, 7.344, 15.877], [4.861, 4.346, 14.042], [7.221, 2.903, 19.413], [3.444, 10.309, 13.066], [0.879, 2.863, 12.216], [6.07, 3.629, 15.642], [10.02, 9.728, 13.845], [4.238, 7.984, 16.019], [4.128, 9.968, 15.15], [8.118, 8.936, 14.737], [6.141, 6.202, 13.614], [7.244, 5.587, 18.649], [0.656, 6.154, 15.933], [10.116, 2.03, 14.864]]}, "notes_on_the_results": {"known_limit": "Where our DFT code holds a lanthanide's 4f shell in the core, it uses pslibrary's PAW files with an added f projector. That projector was set by agreement with VASP, so a repeat in VASP isn't wholly independent. "}, "run_times": ["melt and quench of 2 cells with the learned potential PET-MAD, 64 runs (167 atoms): 2,138 to 7,939 s each on 4 vCPUs (AMD EPYC, Intel Xeon).", "r²SCAN relaxation in our DFT code, 128 runs (167 atoms): 136 to 1,283 s each on 16 vCPUs (AMD EPYC, Intel Xeon).", "HSE06 single point in our DFT code, 4 runs (167 atoms): 531 to 1,352 s each on 16 vCPUs (AMD EPYC, Intel Xeon)."]}